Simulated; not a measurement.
{"formula": "Ba6SeS5", "space_group": "C2/m", "property": "dielectric response", "method": {"name": "r²SCAN perturbation theory for the field, and r²SCAN+rVV10 finite displacements for the vibrations, at 0 K", "program": "dft", "known_error": "In our tests against measurements, in r²SCAN, electronic permittivities of main-group and closed-shell compounds were typically 4% too high (65 crystals), and static ones under 20 were 4% off (85, mostly measured at room temperature)."}, "notes": ["The indices and the reflectance, at normal incidence, hold well below the gap and above the vibrations, and the polarisability is by Clausius and Mossotti's relation.", "Tensors have x along a and y in the plane of a and b, and a Born tensor is that of the atom at its site's listed position, with a row for each direction of the field. An element's sites are numbered in the structure's order.", "The listed frequencies are harmonic, at Γ and transverse, with each degenerate set given once. Stability away from Γ wasn't calculated.", "The remaining notes are on the crystal's structure and ground state.", "The gap in r²SCAN+rVV10 is typically 20 to 30% too narrow, by our tests."], "structure": {"cell": {"a": 7.873, "b": 13.637, "c": 7.872, "beta": 109.48}, "sites": [["Ba", "4i", 0.2542, 0, 0.7465], ["Ba", "8j", 0.2465, 0.3306, 0.7478], ["Se", "2a", 0, 0, 0], ["S", "2d", 0, 0.5, 0.5], ["S", "4g", 0, 0.3332, 0], ["S", "4h", 0, 0.1658, 0.5]], "relaxed_in": "r²SCAN+rVV10", "starting_structure": "a calculated one from the Alexandria database"}, "values": {"static_permittivity": 12.6, "electronic_permittivity": 4.48, "ionic_permittivity": 8.12, "refractive_index": 2.12, "principal_refractive_indices": [2.116, 2.116, 2.116], "birefringence": 0.0, "reflectance_below_the_gap": 0.128, "electronic_polarisability_Å3_per_formula_unit": 51.1, "static_permittivity_tensor": [[12.6, 0, 0], [0, 12.6, 0], [0, 0, 12.6]], "electronic_permittivity_tensor": [[4.48, 0, 0], [0, 4.48, 0], [0, 0, 4.48]], "born_charges_e": [{"site": "Ba1", "mean": 2.56, "tensor": [[2.58, 0, -0.02], [0, 2.54, 0], [-0.02, 0, 2.57]]}, {"site": "Ba2", "mean": 2.56, "tensor": [[2.55, 0.02, 0.01], [0.02, 2.57, 0.02], [0.01, 0.02, 2.56]]}, {"site": "Se", "mean": -2.46, "tensor": [[-2.46, 0, -0.01], [0, -2.48, 0], [-0.01, 0, -2.45]]}, {"site": "S1", "mean": -2.58, "tensor": [[-2.6, 0, 0.04], [0, -2.56, 0], [0.04, 0, -2.59]]}, {"site": "S2", "mean": -2.57, "tensor": [[-2.58, 0, 0], [0, -2.57, 0], [0, 0, -2.57]]}, {"site": "S3", "mean": -2.58, "tensor": [[-2.57, 0, -0.02], [0, -2.59, 0], [-0.02, 0, -2.59]]}], "infrared_active_frequencies_cm-1": [74, 77, 82, 84, 104, 109, 123, 125, 128, 153, 153, 154, 163, 170, 176, 189, 193, 221], "permittivity_that_each_adds": [0.05, 0.04, 0.07, 0.09, 0.16, 0.0, 0.61, 0.72, 0.59, 1.74, 1.81, 1.92, 0.12, 0.01, 0.01, 0.09, 0.08, 0.02], "other_optical_frequencies_cm-1": [74, 74, 80, 83, 87, 89, 109, 110, 134, 165, 168, 171, 172, 199, 201], "highest_polar_longitudinal_frequency_cm-1": 250}, "ground_state": {"method": "r²SCAN+rVV10", "program": "dft", "energy_above_hull_meV_per_atom": 3, "magnetic_order": "none"}, "notes_on_the_results": {"notes": ["Of the 8.12 that the ions add to the mean permittivity, 1.92 comes from the vibration at 154 cm⁻¹ (kinetic energy 85% S and 13% Ba), 1.81 from that at 153 cm⁻¹ (85% S and 12% Ba) and 1.74 from that at 153 cm⁻¹ (84% S and 12% Ba). The lowest vibration that adds 0.1 or more is at 104 cm⁻¹ (77% Ba and 22% Se), and adds 0.16. The polar vibrations' mean frequency, weighted by what each adds and taken over inverse squares, is 141 cm⁻¹.", "The lowest optical vibration's kinetic energy is 99% Ba, and the highest one's 97% S.", "The structure's symmetry forbids piezoelectricity."]}, "run_times": {"this_property": ["r²SCAN+rVV10 finite-difference Γ-point phonons with their ground state (12 atoms, 36 k-points): 80 s on 16 vCPUs (AMD EPYC).", "r²SCAN DFPT permittivity and Born charges with their ground state (12 atoms, 36 k-points, further k-points of its own for the field's response): 35 s on 16 vCPUs (AMD EPYC).", "Together these used 31 vCPU-minutes."]}}